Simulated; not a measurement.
{"series": "infrared bands: on amorphous SiO₂ with 4.1 OH per nm²: a precursor of Si binds at O–H and loses Cl as HCl", "what_changes": "the rest of the precursor", "about": "These values are gathered from the members' own records, and the series may have further members that aren't given here. A pair of members is compared in the methods that have both. The methods disagree on it if two put it in opposite orders, each by more than any stated margin, and it's otherwise too close to tell if one is within that margin. Signs are counted likewise. A percentage is null where the mean size is within the margin. Agreement between methods doesn't show that they're right.", "quantities": [{"quantity": "the harmonic wavenumber of the mean O–H stretch of weakly hydrogen-bonded OH on A, after the step, in cm⁻¹", "methods_and_checks": ["Plane-wave PAW DFT on slabs in VASP 6.6.1, with each method's force constants at its own minimum, for the atoms around the named group alone. In the quantity's name, M stands for an added group's central atom, A for one of the face's own atoms other than C, N, O or a chalcogen, and Hal for a halogen. A mean is over r²SCAN+rVV10's modes of that motion, by our code's assignment, whatever their phase or intensity, so neither it nor a highest mode need be where a member's band peaks. The other methods' modes are matched to those. Anharmonicity, which these values lack, lowers a stretch of H by about 4%, or more if it's hydrogen-bonded. Against 27 measured bands of groups on oxides and nitrides, mostly as powders or films, r²SCAN+rVV10's wavenumbers (with anharmonicity for stretches of H, and otherwise harmonic) are a median 1.5% off, or 27 cm⁻¹, with 11 too high. 25 are within 6%, and the worst is 9% off. Of 24 differences of 20 cm⁻¹ or more between like bands, 19 have the right sign, and their median error is 60%. 2 more measured bands couldn't be matched with a calculated one. 1 hadn't finished, and couldn't turn the verdict. That missed our marks, which were a median of 2.5%, nine in ten within 6%, four signs in five, and differences to 50%."], "members": [{"member": "Si(nPr)Cl₃", "note": "Here it's the mean O–H stretch of weakly hydrogen-bonded OH on Si.", "r²SCAN+rVV10": 3671.0, "rev-vdW-DF2": 3512.0, "PBEsol": 3435.0}, {"member": "SiCl₄", "note": "Here it's the mean O–H stretch of weakly hydrogen-bonded OH on Si.", "r²SCAN+rVV10": 3711.0, "rev-vdW-DF2": 3558.0, "PBEsol": 3500.0}, {"member": "SiHCl₃", "note": "Here it's the mean O–H stretch of weakly hydrogen-bonded OH on Si.", "r²SCAN+rVV10": 3700.0, "rev-vdW-DF2": 3541.0, "PBEsol": 3481.0}, {"member": "SiMe₃Cl", "note": "Here it's the mean O–H stretch of weakly hydrogen-bonded OH on Si.", "r²SCAN+rVV10": 3780.0, "rev-vdW-DF2": 3648.0, "PBEsol": 3579.0}, {"member": "Si₂Cl₆", "note": "Here it's the mean O–H stretch of weakly hydrogen-bonded OH on Si.", "r²SCAN+rVV10": 3712.0, "rev-vdW-DF2": 3560.0, "PBEsol": 3517.0}], "agreement": {"margin": 10.0, "all methods": {"on_each_member's_sign": {"agree": 5, "disagree": 0}, "on_each_pair's_order": {"agree": 9, "disagree": 0, "too_close_to_tell": 1}}, "rev-vdW-DF2 against r²SCAN+rVV10": {"on_each_member's_sign": {"agree": 5, "disagree": 0}, "on_each_pair's_order": {"agree": 9, "disagree": 0, "too_close_to_tell": 1}, "mean_difference": -151.0, "mean_absolute_difference_as_percent_of_the_mean_size": 4.1, "mean_absolute_difference_in_changes_between_members_as_percent_of_their_mean_size": 26.5}, "PBEsol against r²SCAN+rVV10": {"on_each_member's_sign": {"agree": 5, "disagree": 0}, "on_each_pair's_order": {"agree": 9, "disagree": 0, "too_close_to_tell": 1}, "mean_difference": -212.0, "mean_absolute_difference_as_percent_of_the_mean_size": 5.7, "mean_absolute_difference_in_changes_between_members_as_percent_of_their_mean_size": 43.5}}}, {"quantity": "the harmonic wavenumber of the highest heavy-atom stretch of O on A and M, after the step, in cm⁻¹", "methods_and_checks": ["Plane-wave PAW DFT on slabs in VASP 6.6.1, with each method's force constants at its own minimum, for the atoms around the named group alone. In the quantity's name, M stands for an added group's central atom, A for one of the face's own atoms other than C, N, O or a chalcogen, and Hal for a halogen. A mean is over r²SCAN+rVV10's modes of that motion, by our code's assignment, whatever their phase or intensity, so neither it nor a highest mode need be where a member's band peaks. The other methods' modes are matched to those. Anharmonicity, which these values lack, lowers a stretch of H by about 4%, or more if it's hydrogen-bonded. Against 27 measured bands of groups on oxides and nitrides, mostly as powders or films, r²SCAN+rVV10's wavenumbers (with anharmonicity for stretches of H, and otherwise harmonic) are a median 1.5% off, or 27 cm⁻¹, with 11 too high. 25 are within 6%, and the worst is 9% off. Of 24 differences of 20 cm⁻¹ or more between like bands, 19 have the right sign, and their median error is 60%. 2 more measured bands couldn't be matched with a calculated one. 1 hadn't finished, and couldn't turn the verdict. That missed our marks, which were a median of 2.5%, nine in ten within 6%, four signs in five, and differences to 50%."], "members": [{"member": "Si(nPr)Cl₃", "note": "Here it's the highest heavy-atom stretch of O on two Si.", "r²SCAN+rVV10": 1149.0, "rev-vdW-DF2": 1107.0, "PBEsol": 1119.0}, {"member": "SiCl₄", "note": "Here it's the highest heavy-atom stretch of O on two Si.", "r²SCAN+rVV10": 1162.0, "rev-vdW-DF2": 1119.0, "PBEsol": 1126.0}, {"member": "SiHCl₃", "note": "Here it's the highest heavy-atom stretch of O on two Si.", "r²SCAN+rVV10": 1146.0, "rev-vdW-DF2": 1103.0, "PBEsol": 1123.0}, {"member": "SiMe₃Cl", "note": "Here it's the highest heavy-atom stretch of O on two Si.", "r²SCAN+rVV10": 1129.0, "rev-vdW-DF2": 1096.0, "PBEsol": 1111.0}, {"member": "Si₂Cl₆", "note": "Here it's the highest heavy-atom stretch of O on two Si.", "r²SCAN+rVV10": 1147.0, "rev-vdW-DF2": 1103.0, "PBEsol": 1109.0}], "agreement": {"margin": 10.0, "all methods": {"on_each_member's_sign": {"agree": 5, "disagree": 0}, "on_each_pair's_order": {"agree": 2, "disagree": 0, "too_close_to_tell": 8}}, "rev-vdW-DF2 against r²SCAN+rVV10": {"on_each_member's_sign": {"agree": 5, "disagree": 0}, "on_each_pair's_order": {"agree": 5, "disagree": 0, "too_close_to_tell": 5}, "mean_difference": -41.0, "mean_absolute_difference_as_percent_of_the_mean_size": 3.6, "mean_absolute_difference_in_changes_between_members_as_percent_of_their_mean_size": 33.3}, "PBEsol against r²SCAN+rVV10": {"on_each_member's_sign": {"agree": 5, "disagree": 0}, "on_each_pair's_order": {"agree": 3, "disagree": 0, "too_close_to_tell": 7}, "mean_difference": -29.0, "mean_absolute_difference_as_percent_of_the_mean_size": 2.5, "mean_absolute_difference_in_changes_between_members_as_percent_of_their_mean_size": 76.8}}}, {"quantity": "the harmonic wavenumber of the highest heavy-atom stretch of Hal on M, after the step, in cm⁻¹", "methods_and_checks": ["Plane-wave PAW DFT on slabs in VASP 6.6.1, with each method's force constants at its own minimum, for the atoms around the named group alone. In the quantity's name, M stands for an added group's central atom, A for one of the face's own atoms other than C, N, O or a chalcogen, and Hal for a halogen. A mean is over r²SCAN+rVV10's modes of that motion, by our code's assignment, whatever their phase or intensity, so neither it nor a highest mode need be where a member's band peaks. The other methods' modes are matched to those. Anharmonicity, which these values lack, lowers a stretch of H by about 4%, or more if it's hydrogen-bonded. Against 27 measured bands of groups on oxides and nitrides, mostly as powders or films, r²SCAN+rVV10's wavenumbers (with anharmonicity for stretches of H, and otherwise harmonic) are a median 1.5% off, or 27 cm⁻¹, with 11 too high. 25 are within 6%, and the worst is 9% off. Of 24 differences of 20 cm⁻¹ or more between like bands, 19 have the right sign, and their median error is 60%. 2 more measured bands couldn't be matched with a calculated one. 1 hadn't finished, and couldn't turn the verdict. That missed our marks, which were a median of 2.5%, nine in ten within 6%, four signs in five, and differences to 50%."], "members": [{"member": "Si(nPr)Cl₃", "note": "Here it's the highest heavy-atom stretch of Cl on Si.", "r²SCAN+rVV10": 563.0, "rev-vdW-DF2": 543.0, "PBEsol": 554.0}, {"member": "SiCl₄", "note": "Here it's the highest heavy-atom stretch of Cl on Si.", "r²SCAN+rVV10": 632.0, "rev-vdW-DF2": 611.0, "PBEsol": 625.0}, {"member": "SiHCl₃", "note": "Here it's the highest heavy-atom stretch of Cl on Si.", "r²SCAN+rVV10": 579.0, "rev-vdW-DF2": 557.0, "PBEsol": 570.0}], "agreement": {"margin": 10.0, "all methods": {"on_each_member's_sign": {"agree": 3, "disagree": 0}, "on_each_pair's_order": {"agree": 3, "disagree": 0}}, "rev-vdW-DF2 against r²SCAN+rVV10": {"on_each_member's_sign": {"agree": 3, "disagree": 0}, "on_each_pair's_order": {"agree": 3, "disagree": 0}, "mean_difference": -21.0, "mean_absolute_difference_as_percent_of_the_mean_size": 3.6, "mean_absolute_difference_in_changes_between_members_as_percent_of_their_mean_size": 2.9}, "PBEsol against r²SCAN+rVV10": {"on_each_member's_sign": {"agree": 3, "disagree": 0}, "on_each_pair's_order": {"agree": 3, "disagree": 0}, "mean_difference": -8.33, "mean_absolute_difference_as_percent_of_the_mean_size": 1.4, "mean_absolute_difference_in_changes_between_members_as_percent_of_their_mean_size": 2.9}}}]}